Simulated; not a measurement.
{"formula": "CaMgRuH6", "space_group": "F-43m", "property": "refractive index and optical absorption", "method": {"name": "r²SCAN by independent particles, moved to HSE06's gap, without excitons, local fields, phonons or spin–orbit coupling", "program": "dft", "known_error": "In our tests on 54 crystals with direct gaps over 1.2 eV, it missed the refractive index measured below the gap by 3% on average, while Abbe numbers were about a quarter too high, and absorption near the edge was often only half the measured."}, "notes": ["If this gap lies between the filled and the empty d levels of Ru, excitations within that shell can absorb light far below it.", "The onsets share the error of HSE06's gap. In our tests on 13 compounds of Ru, Rh or Os without moments, to which it gave under 2.3 eV, HSE06's gap was always wider than the measured one, by 0.35 eV on average.", "The remaining notes are on the crystal's structure and ground state.", "The gap in r²SCAN is typically 20 to 30% too narrow, by our tests."], "caution": "Some of these results are doubtful; see the notes after them.", "structure": {"cell": {"a": 6.906}, "sites": [["Ca", "4a", 0, 0, 0], ["Mg", "4b", 0.5, 0.5, 0.5], ["Ru", "4c", 0.25, 0.25, 0.25], ["H", "24g", 0.0056, 0.25, 0.25]], "relaxed_in": "r²SCAN", "starting_structure": "a calculated one, made by putting other elements into a structure from the Materials Project or the Crystallography Open Database and relaxing it with the learned potential PET-OMat"}, "values": {"refractive_index_at_long_wavelengths": 2.14, "electronic_permittivity": 4.58, "refractive_index_at_589_nm": 2.2, "abbe_number": 29, "onset_of_direct_absorption_at_1_per_μm_eV": 4.97, "onset_above_band_gap_eV": 0.82, "onset_of_direct_absorption_at_10_per_μm_eV": 5.05, "direct_absorption_at_589_nm_per_μm": 0, "efficiency_of_an_ideal_solar_cell_0.5_μm_thick_by_direct_absorption_percent": 0.0}, "ground_state": {"method": "r²SCAN", "program": "dft", "energy_above_hull_meV_per_atom": 19, "magnetic_order": "none"}, "notes_on_the_results": {"notes": ["Every transition is moved up by 1.05 eV, which makes the least direct gap 4.15 eV, as in HSE06. That is also its band gap.", "The transition across r²SCAN's least direct gap, at X, is forbidden or nearly so: its Kane energy 2|p|²/m is under 0.01 eV. The first transition at that point whose mean Kane energy is 1 eV or more lies 2.01 eV higher.", "Direct absorption that is under 1 per μm, but can still matter in a thick piece, begins at the least direct gap of 4.15 eV.", "Up to 11 eV, the mean ε₂, smoothed by 0.1 eV, has 6 peaks, of which the lowest in energy and the most prominent are 1.6 at 5.3 eV, 10 at 6.3 eV, 9.6 at 7.0 eV and 6.8 at 9.5 eV.", "Spin–orbit coupling, which is left out, narrows the band gap by 0.06 eV, and may move the onsets by as much."]}, "run_times": {"this_property": ["HSE06 single point with band energies (9 atoms, 4×4×4 k-mesh, bands at 1 k-point): 7 s on 16 vCPUs (Intel Xeon).", "r²SCAN single point with independent-particle optics (9 atoms, 6×6×6 k-mesh, 53 bands, k·p interpolation between the k-points): 32 s on 4 vCPUs (Intel Xeon).", "r²SCAN single point with independent-particle optics (9 atoms, 6×6×6 k-mesh, 1 k-point for the optics, 24 empty bands): 11 s on 4 vCPUs (Intel Xeon).", "Together these used 4.7 vCPU-minutes."]}}